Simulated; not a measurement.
{"formula": "VCuSn2", "space_group": "P4/nmm", "property": "orbital make-up of the electronic states", "method": {"name": "r²SCAN, with Löwdin's projections of the states", "program": "our DFT code", "known_error": "In our tests on 61 crystals, our DFT code and VASP agreed within 0.05 eV on a centre and 1 point on a share nine times in ten, but another choice of orbitals often changes a share by 10 to 60% of itself, and typically moves a centre by 0.1 eV, or by 0.3 for an early metal's d and 0.7 for a metal's p."}, "notes": ["Our DFT code projects the states on free atoms' orbitals, made orthogonal by Löwdin's method, and our own script averages over energy, so counts and shares are approximate.", "A shell's centre is the mean energy of the middle 80% of its filled states, over all its element's atoms, and its marks are the means around their 10% and 90% points. Its count includes its share of the bonds, so a formally empty shell has one too.", "Energies are from the Fermi level, and states are counted down to −12 eV, or −17 for V 3d, Sn 5s and Sn 5p. A shell may have gaps between its marks, so its centre is a mean and needn't be a level. Weight in a distant band can pull a mark far out, and the centre too.", "Densities of states are of both spins, and are converged to about 5%, except beside narrow peaks and in dips. Those at the Fermi level are averaged over about 0.1 eV, so beside a steep edge they take in its tail.", "The rest of the states lies in shells that aren't named, such as most elements' outer s, or in no orbital, as between the atoms. Most metals' empty p shells aren't projected on, so their neighbours' counts and shares take in part of that weight.", "These states are calculated without spin–orbit coupling, which would split Sn 5p.", "The remaining notes are on the crystal's structure and ground state.", "r²SCAN puts grey tin, the reference for Sn, about 0.1 eV per atom too far below white tin, the metal (against the real difference in Mehl et al., arXiv:2010.07168). So a metal's formation energy can be about 0.1 eV too high for each Sn atom, as our fit to measured intermetallics also finds, with a wide scatter. That changes its energy above the hull only where elemental Sn is a competing phase.", "r²SCAN can give a metal moments that are too large, or that the real one lacks, and can choose the wrong order."], "caution": "The crystal's structure or ground state is in some doubt; see the notes after the results.", "values": {"filled_shells": {"V 3d": {"electrons_per_atom": 4.0, "centre_eV": -1.35, "lower_mark_eV": -3.8, "upper_mark_eV": -0.3}, "Cu 3d": {"electrons_per_atom": 9.7, "centre_eV": -3.39, "lower_mark_eV": -4.3, "upper_mark_eV": -2.4}, "Sn 5s": {"electrons_per_atom": 1.5, "centre_eV": -7.62, "lower_mark_eV": -10.6, "upper_mark_eV": -2.5}, "Sn 5p": {"electrons_per_atom": 2.9, "centre_eV": -3.56, "lower_mark_eV": -7.9, "upper_mark_eV": -0.9}}, "states_at_the_fermi_level_per_eV_per_atom": 0.46, "mean_states_per_eV_per_atom_in_ranges_from_the_fermi_level": {"−1.5 to 0 eV": 0.69, "−0.3 to 0 eV": 0.53, "0 to 0.3 eV": 0.44, "0 to 1.5 eV": 0.5}, "shares_at_the_fermi_level_percent": {"V 3d": 56, "Sn 5p": 26, "Sn 5s": 6, "Cu 3d": 5, "the rest": 7}, "states_at_the_fermi_level_per_eV_per_atom_of_its_element": {"V 3d": 1.05, "Cu 3d": 0.086, "Sn 5s": 0.053, "Sn 5p": 0.25}}, "structure": {"origin_choice": 2, "cell": {"a": 4.121, "c": 8.777}, "sites": [["V", "2c", 0.25, 0.25, 0.2533], ["Cu", "2a", 0.75, 0.25, 0], ["Sn", "2b", 0.75, 0.25, 0.5], ["Sn", "2c", 0.25, 0.25, 0.8174]], "relaxed_in": "r²SCAN", "starting_structure": "a guess, made by putting other elements into a structure that a learned potential had relaxed, and scaling its cell"}, "ground_state": {"method": "r²SCAN", "program": "our DFT code", "energy_above_hull_meV_per_atom": 178, "magnetic_order": "antiferromagnetic"}, "notes_on_the_results": {"notes": ["Within 1.5 eV of the Fermi level the density of states, per eV and atom and averaged over about 0.1 eV, is highest (0.96) at −0.65 eV. Within 1.5 eV of the Fermi level it is lowest (0.35) at +0.50 eV.", "The remaining notes are on the crystal's structure and ground state.", "In its magnetic order, a distortion strains the crystal by up to 2.2% and shifts atoms by up to 0.09 Å, which is averaged out in the structure that is given."]}, "run_times": {"this_property": ["Our DFT code, r²SCAN single point with density of states (16 atoms, 180 k-points, 1,024-point k-mesh for the density of states, spin-polarised): 96 s on 16 vCPUs (AMD EPYC)."]}}